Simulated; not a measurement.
{"formula": "Ti4Ni15Zn", "space_group": "P4/mmm", "property": "relaxed structure and formation energy", "method": {"name": "r²SCAN", "program": "dft", "known_error": "On magnetic metals in our tests, it missed measured formation enthalpies by 0.08 eV per atom and volumes by 2% on average. Its competing phases and elements may have used any of our builds. Put on one zero, their energies agreed within 0.13 meV per atom in nine of ten, but about one magnetic run in fifty ended in another state."}, "notes": ["A learned potential took the relaxation's first steps, and DFT finished it. No distortion of lower symmetry was looked for, except any that an order of spins or orbitals brings, so the crystal may be unstable against one.", "The hull is built from a list of measured and predicted phases of these elements, in the same method. Most of those were relaxed by a learned potential and then loosely by DFT, which in a few left the potential's cell as it was.", "In our tests the cohesive energies of 22 transition metals missed by 0.4 eV per atom on average, and a compound carries its elements' errors in proportion.", "The states at the Fermi level are averaged over about 0.1 eV.", "A label such as Ti1 counts that element's sites, in the structure's order.", "The formation energy is relative to ω-Ti (lower in r²SCAN than its usual form), ferromagnetic fcc Ni and hcp Zn.", "Our list of phases has no other structure of this formula, so none was compared.", "r²SCAN can give a metal moments that are too large, or that the real one lacks, and can choose the wrong order."], "caution": "Some of these results are doubtful; see the notes after them.", "values": {"formation_energy_eV_per_atom": -0.397, "energy_above_hull_meV_per_atom": 1, "cohesive_energy_eV_per_atom": 4.9, "band_gap_eV": 0.0, "states_at_fermi_level_per_eV_per_atom": 0.25, "unenhanced_sommerfeld_coefficient_mJ_per_K2_per_mol_of_atoms": 0.6, "density_g_per_cm3": 8.35, "volume_Å3_per_atom": 11.3, "magnetic_order": "ferromagnetic", "kind_of_order_is_decided_in_this_method": false, "net_moment_μB_per_formula_unit": 1.08, "dimensions_of_bonding": 3, "is_polar": false, "nearest_neighbours_Å": {"Ti–Ni": 2.49, "Ni–Ni": 2.5, "Ni–Zn": 2.5}, "neighbours": {"Ti1 and Ti2": "12 Ni at 2.49 to 2.56 Å [cuboctahedron]", "Ni1": "8 Ni at 2.50 Å and 4 Zn at 2.52 Å [cuboctahedron]", "Ni2, Ni3, Ni4 and Ni6": "8 Ni at 2.52 to 2.53 Å and 4 Ti at 2.51 to 2.56 Å [cuboctahedron]", "Ni5": "2 Ti at 2.49 Å, 8 Ni (2 at 2.50, 4 at 2.52 and 2 at 2.53 Å) and 2 Zn at 2.50 Å [cuboctahedron]", "Zn": "12 Ni (8 at 2.50 and 4 at 2.52 Å) [cuboctahedron]"}, "shortest_distances_of_other_pairs_Å": {"Ti–Zn": 3.48, "Ti–Ti": 3.57, "Zn–Zn": 3.57}, "lowest_mixture_of_other_formulas": [{"formula": "Ti3Ni12Zn", "space_group": "P4/mmm", "share_of_atoms": 0.8, "formation_energy_eV_per_atom": -0.381, "structure_is_from": "Alexandria"}, {"formula": "TiNi3", "space_group": "P6_3/mmc", "share_of_atoms": 0.2, "formation_energy_eV_per_atom": -0.465, "structure_is_from": "the Materials Project"}], "energy_above_that_mixture_meV_per_atom": 1}, "structure": {"cell": {"a": 3.567, "c": 17.76}, "sites": [["Ti", "2g", 0, 0, 0.1958], ["Ti", "2g", 0, 0, 0.3989], ["Ni", "1c", 0.5, 0.5, 0], ["Ni", "2e", 0, 0.5, 0.5], ["Ni", "2h", 0.5, 0.5, 0.1993], ["Ni", "2h", 0.5, 0.5, 0.3999], ["Ni", "4i", 0, 0.5, 0.0984], ["Ni", "4i", 0, 0.5, 0.2994], ["Zn", "1a", 0, 0, 0]], "relaxed_in": "r²SCAN", "before_relaxation": {"source": "a calculated one from the Alexandria database", "space_group": "P4/mmm", "cell": {"a": 3.609, "c": 17.936}, "sites": [["Ti", "2g", 0, 0, 0.1955], ["Ti", "2g", 0, 0, 0.3989], ["Ni", "1c", 0.5, 0.5, 0], ["Ni", "2e", 0, 0.5, 0.5], ["Ni", "2h", 0.5, 0.5, 0.2], ["Ni", "2h", 0.5, 0.5, 0.4002], ["Ni", "4i", 0, 0.5, 0.0995], ["Ni", "4i", 0, 0.5, 0.2999], ["Zn", "1a", 0, 0, 0]]}}, "notes_on_the_results": {"notes": ["Another state ties with parallel spins, which are shown by convention.", "The relaxed crystal is itself among the listed phases, one from Alexandria.", "The magnetic order is undecided, since the lowest states are too close to rank with confidence."]}, "run_times": {"relaxation_and_ground_state": ["The learned potential PET-OMat, first guess at the structure, which DFT may not use (20 atoms): 10 s on 4 vCPUs (AMD EPYC).", "r²SCAN single point, 7 runs (20 atoms): from 17 s (144 k-points, light settings) to 65 s (144 k-points, spin-polarised, light settings) on 4 vCPUs (Intel Xeon), summing to 4.7 min.", "r²SCAN single point, 11 runs (spin-polarised): from 13 s (20 atoms, 196 k-points, light settings) to 2.9 min (40 atoms, 72 k-points, light settings) on 16 vCPUs (Intel Xeon), summing to 14 min.", "r²SCAN relaxation (20 atoms, 256 k-points, spin-polarised, 6 steps): 39 s on 16 vCPUs (Intel Xeon).", "r²SCAN single point, 4 runs (40 atoms, spin-polarised, light settings): from 3.3 min (72 k-points) to 5.9 min (81 k-points) on 16 vCPUs (Intel Xeon), summing to 19 min.", "r²SCAN single point with band energies (20 atoms, 968 k-points, bands at 124 k-points, spin-polarised): 1.8 min on 16 vCPUs (Intel Xeon).", "Together these used 9.6 vCPU-hours."]}}